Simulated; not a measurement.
{"material": "amorphous SiO₂/largely crystalline HfO₂ with an oxide layer of 75% Sn and 25% Ce", "family": "dipole layers between amorphous silica and largely crystalline hafnia", "design": {"dopant": "Sn", "codopant": "Ce", "share": 25}, "added_cations_1e14_per_cm2": {"Ce": 1.81, "Sn": 5.44}, "method": "Learned potentials made this structure. NEP89 quenched the two films, and PET-MAD relaxed them, and then, with every mass set to 25 u, melted the middle of the stack at 5000 K, held it at 3200 K for 4.5 ps, cooled it to 1400 K in 9 ps and then to 100 K, and relaxed it. r²SCAN at 500 eV (PAW, Γ point, dipole correction) then relaxed it for up to 12 steps, towards 0.12 eV/Å. Atoms tagged 0 stayed where the potentials put them, and those tagged 2 moved as one body. The undoped stacks' and crystalline oxides' values were calculated beforehand in the DFT code, with the same PAW files. A threshold shift is the vacuum step of a blank, which is the same stack with a layer of HfO₂, less this stack's.", "check_against_measurements": "This method missed its check: for six elements, differences between mean shifts were 0.32 V off, where 0.25 was allowed and predicting no change gives 0.44. That supports a large change's direction, and not its size. The other quantities are unchecked. No measured shift was compared for Ce. No measured shift was compared for Sn.", "limits": "There is no silicon channel, gate metal or fixed charge, and the layer was put at the interface by hand. The potentials have no explicit long-range electrostatics. PET-MAD's energies favour large dipoles more than r²SCAN's do, so it probably exaggerates differences between layers. The slab's free faces can set its gap. The melt's height is fixed by an assumed volume for each oxide, which the added thickness mostly repeats.", "note": "This is one small glass. Its step scatters from glass to glass by 0.6 to 1.2 V, depending on the layer, so only the mean of many is a prediction. A state's shares are as the DFT code divides it among the atoms, and another division would give other shares.", "zero_of_the_shifts": "The blank only adds HfO₂ to HfO₂, which should shift nothing, yet its vacuum step lies 0.26 ± 0.05 V from that of the stack with no layer, for an unknown cause. So the zero of these shifts is unsure by about that much, and those from the blank were mostly more negative than the measured ones. This layer's mean shift is negative from the blank and positive from the stack with no layer, so the calculation doesn't show which way it moves a threshold.", "threshold_shift_of_all_cells_V": {"mean": -0.17, "standard_error": 0.061, "cells": 120, "mean_from_the_stack_with_no_layer": 0.108}, "r2SCAN": {"vacuum_step_hafnia_less_silica_eV": -1.395, "slab_gap_eV": 1.563, "highest_filled_state_shares": {"Si": 0.01, "O": 0.96, "Hf": 0.02, "Sn": 0.02, "Ce": 0.01}, "lowest_empty_state_shares": {"Si": 0.0, "O": 0.04, "Hf": 0.0, "Sn": 0.0, "Ce": 0.96}, "threshold_shift_V": 0.774, "largest_force_left_eV_per_angstrom": 0.083, "dopants": {"Ce": {"effective_coordination_number": 4.38, "oxygen_bond_angstrom": 2.213, "share_of_its_oxygens_on_Si": 0.58, "share_of_its_oxygens_on_Hf": 0.42}, "Sn": {"effective_coordination_number": 5.12, "oxygen_bond_angstrom": 2.041, "share_of_its_oxygens_on_Si": 0.25, "share_of_its_oxygens_on_Hf": 0.58}}, "Si_O_Si_bridges": 40, "oxygens_on_one_Si": 16, "O_O_bonds": 0}, "structure_from_the_learned_potentials": {"cell_angstrom": [10.5, 10.5, 30.0], "elements": "Si O O Si Si O O O O Si O O O Si O Si O Si O O O O Si O Si Si Si Si O O Si O O O Si Si Si Si O O O O Si O O O Si O O O O O O O O Si O O O O O O O O O Si O Si O Si O Si O O O Hf O O Hf O Hf Hf Hf O O Hf Hf O Hf O O O Hf O Hf O O O O O Hf Hf O O Hf O Hf O O O O O O Hf Hf O O Hf O O O O O Hf O Hf O O O Hf O Hf O O O Hf Hf O O Hf O O O O O Sn Sn Ce O O O Sn Sn Sn O O O O O O O O O Sn O O O Ce", "tags": "011110101110101011011100011100110011010010000101001111111101111000100001212211212121211222211211112122212211112111122122121122222212211212112121111111111111111111111111", "positions_angstrom": [[6.169, 8.598, 8.791], [1.233, 9.495, 12.305], [9.775, 2.96, 10.457], [0.048, 8.506, 11.835], [7.138, 1.138, 13.511], [3.147, 6.063, 7.032], [2.071, 4.88, 11.122], [7.966, 6.501, 6.288], [5.609, 7.722, 10.104], [5.59, 10.29, 20.056], [7.469, 4.57, 14.207], [3.481, 0.656, 8.451], [8.293, 8.85, 15.591], [1.668, 5.991, 7.722], [6.71, 5.291, 11.112], [1.436, 3.488, 6.422], [2.487, 6.072, 13.65], [1.686, 0.482, 12.824], [7.749, 8.847, 8.982], [9.493, 8.499, 13.078], [5.152, 1.101, 10.464], [2.952, 7.47, 11.55], [9.06, 3.06, 6.768], [9.16, 4.525, 7.413], [2.323, 1.757, 8.639], [9.518, 1.745, 11.616], [4.276, 3.966, 16.081], [1.873, 6.473, 10.842], [2.502, 4.258, 5.409], [5.231, 5.897, 5.632], [8.864, 7.93, 9.686], [7.278, 1.681, 15.023], [0.892, 1.212, 9.161], [1.892, 6.64, 9.202], [5.425, 6.276, 10.9], [8.136, 8.705, 13.996], [6.396, 6.218, 6.776], [3.582, 7.102, 13.069], [6.425, 4.864, 7.713], [9.197, 1.808, 7.802], [8.257, 1.965, 12.598], [5.918, 7.503, 7.631], [6.14, 3.351, 7.136], [2.119, 2.193, 7.087], [5.834, 2.175, 8.205], [2.949, 2.975, 9.516], [3.899, 4.96, 6.059], [4.995, 6.516, 12.479], [10.445, 3.09, 5.828], [4.702, 3.563, 6.387], [0.411, 3.438, 18.74], [3.076, 0.858, 12.054], [0.492, 6.914, 11.626], [0.406, 1.427, 12.386], [4.366, 5.282, 10.112], [4.494, 1.626, 11.851], [4.214, 2.528, 15.312], [9.132, 0.717, 10.372], [7.493, 2.953, 6.253], [4.149, 3.217, 11.779], [8.312, 7.234, 11.023], [10.098, 8.818, 10.286], [1.992, 0.57, 14.396], [9.209, 6.753, 8.619], [0.376, 6.528, 6.801], [5.028, 0.92, 8.87], [5.628, 1.375, 12.968], [9.854, 1.72, 9.284], [5.696, 10.062, 8.37], [9.309, 6.097, 7.171], [1.32, 4.409, 7.782], [3.394, 4.071, 10.632], [7.372, 10.147, 22.773], [6.921, 0.316, 19.223], [2.119, 2.412, 24.538], [5.623, 3.783, 23.063], [9.076, 6.208, 20.665], [4.618, 5.225, 15.098], [3.874, 6.367, 24.166], [2.097, 8.644, 20.779], [2.122, 3.782, 23.065], [1.072, 6.23, 14.995], [9.122, 9.033, 23.066], [5.586, 1.011, 21.138], [5.625, 5.221, 24.589], [7.351, 2.071, 20.588], [0.209, 7.428, 20.33], [7.371, 7.621, 22.582], [0.374, 6.368, 24.166], [0.37, 7.62, 22.581], [9.122, 7.663, 24.539], [3.728, 5.45, 18.927], [2.266, 9.756, 18.821], [5.624, 10.472, 24.588], [1.802, 5.208, 18.032], [5.814, 8.867, 20.766], [9.117, 0.705, 17.611], [9.117, 3.551, 20.848], [2.119, 7.662, 24.541], [10.023, 5.378, 13.867], [2.122, 9.032, 23.067], [7.374, 6.368, 24.165], [3.867, 7.62, 22.582], [8.81, 3.49, 17.192], [0.372, 1.119, 24.163], [0.372, 10.146, 22.775], [0.461, 2.356, 20.502], [0.511, 4.853, 16.306], [1.826, 0.928, 20.082], [7.262, 3.164, 18.992], [0.368, 2.37, 22.579], [4.461, 2.737, 18.959], [2.177, 3.356, 20.967], [8.947, 4.661, 19.056], [7.345, 7.246, 20.364], [9.122, 10.471, 24.589], [3.866, 2.37, 22.58], [5.516, 4.541, 19.196], [0.374, 4.897, 22.776], [2.123, 10.47, 24.59], [4.116, 0.056, 19.453], [5.62, 2.413, 24.534], [1.718, 6.13, 20.086], [3.584, 7.028, 20.311], [2.125, 5.22, 24.591], [3.873, 1.119, 24.164], [9.12, 2.413, 24.535], [3.873, 4.896, 22.776], [5.62, 7.662, 24.537], [9.123, 3.784, 23.063], [7.268, 5.724, 18.918], [7.373, 1.119, 24.162], [3.872, 10.146, 22.776], [0.294, 8.989, 18.832], [9.244, 1.092, 20.418], [5.622, 9.034, 23.065], [3.696, 1.952, 20.5], [7.368, 2.372, 22.579], [5.734, 3.579, 21.008], [9.149, 7.624, 16.92], [9.124, 5.222, 24.589], [9.045, 8.815, 20.926], [7.373, 4.899, 22.773], [2.394, 6.595, 16.65], [10.197, 2.51, 15.133], [3.866, 7.898, 16.368], [6.447, 6.057, 15.212], [8.4, 5.604, 12.288], [0.196, 7.782, 15.751], [2.833, 9.546, 16.765], [8.264, 6.003, 16.238], [9.179, 4.237, 15.342], [10.445, 2.097, 17.032], [3.173, 0.917, 15.948], [3.85, 8.145, 14.295], [5.648, 4.002, 17.042], [5.057, 0.512, 16.713], [7.336, 7.269, 13.768], [10.248, 6.252, 18.419], [8.062, 8.302, 18.621], [5.728, 7.367, 16.544], [1.697, 1.138, 17.373], [5.503, 6.31, 20.547], [8.983, 10.007, 19.217], [7.436, 10.044, 13.402], [2.904, 3.972, 16.925], [3.556, 8.123, 18.667], [6.576, 1.811, 17.002]]}, "structure_after_r2SCAN": {"cell_angstrom": [10.5, 10.5, 30.0], "elements": "Si O O Si Si O O O O Si O O O Si O Si O Si O O O O Si O Si Si Si Si O O Si O O O Si Si Si Si O O O O Si O O O Si O O O O O O O O Si O O O O O O O O O Si O Si O Si O Si O O O Hf O O Hf O Hf Hf Hf O O Hf Hf O Hf O O O Hf O Hf O O O O O Hf Hf O O Hf O Hf O O O O O O Hf Hf O O Hf O O O O O Hf O Hf O O O Hf O Hf O O O Hf Hf O O Hf O O O O O Sn Sn Ce O O O Sn Sn Sn O O O O O O O O O Sn O O O Ce", "tags": "011110101110101011011100011100110011010010000101001111111101111000100001212211212121211222211211112122212211112111122122121122222212211212112121111111111111111111111111", "positions_angstrom": [[6.169, 8.598, 8.791], [1.309, 9.441, 12.157], [9.692, 2.919, 10.481], [0.068, 8.5, 11.75], [7.042, 0.956, 13.404], [3.147, 6.063, 7.032], [2.061, 4.856, 11.072], [7.966, 6.501, 6.288], [5.613, 7.723, 10.088], [5.599, 9.99, 19.715], [7.501, 4.364, 13.818], [3.481, 0.656, 8.451], [8.251, 8.651, 15.404], [1.668, 5.991, 7.722], [6.766, 5.254, 10.819], [1.436, 3.488, 6.422], [2.599, 5.956, 13.472], [1.666, 0.431, 12.691], [7.749, 8.847, 8.982], [9.499, 8.657, 12.947], [5.17, 1.109, 10.451], [3.039, 7.434, 11.457], [9.06, 3.06, 6.768], [9.16, 4.525, 7.413], [2.323, 1.757, 8.639], [9.448, 1.622, 11.571], [4.344, 3.734, 15.789], [1.904, 6.459, 10.821], [2.502, 4.258, 5.409], [5.231, 5.897, 5.632], [8.872, 7.936, 9.666], [7.273, 1.504, 14.899], [0.892, 1.212, 9.161], [1.892, 6.64, 9.202], [5.464, 6.233, 10.779], [8.102, 8.576, 13.803], [6.396, 6.218, 6.776], [3.67, 7.026, 12.941], [6.425, 4.864, 7.713], [9.197, 1.808, 7.802], [8.155, 1.771, 12.493], [5.918, 7.503, 7.631], [6.14, 3.351, 7.136], [2.119, 2.193, 7.087], [5.834, 2.175, 8.205], [2.961, 2.972, 9.494], [3.899, 4.96, 6.059], [5.086, 6.411, 12.38], [10.445, 3.09, 5.828], [4.702, 3.563, 6.387], [0.415, 3.179, 18.425], [3.008, 0.92, 11.913], [0.539, 6.91, 11.624], [0.347, 1.325, 12.3], [4.35, 5.272, 10.034], [4.457, 1.635, 11.802], [4.388, 2.176, 15.292], [9.12, 0.65, 10.286], [7.493, 2.953, 6.253], [4.177, 3.239, 11.75], [8.379, 7.223, 11.015], [10.15, 8.789, 10.194], [1.979, 0.483, 14.257], [9.209, 6.753, 8.619], [0.376, 6.528, 6.801], [5.028, 0.92, 8.87], [5.53, 1.283, 12.943], [9.854, 1.72, 9.284], [5.696, 10.062, 8.37], [9.309, 6.097, 7.171], [1.32, 4.409, 7.782], [3.4, 4.07, 10.599], [7.366, 9.832, 22.409], [6.922, 0.024, 18.875], [2.113, 2.097, 24.174], [5.617, 3.468, 22.699], [9.078, 5.902, 20.339], [4.694, 4.86, 14.679], [3.868, 6.052, 23.802], [2.1, 8.333, 20.443], [2.116, 3.467, 22.701], [1.088, 5.954, 14.699], [9.116, 8.718, 22.702], [5.613, 0.693, 20.813], [5.619, 4.906, 24.225], [7.392, 1.743, 20.237], [0.191, 7.111, 19.981], [7.365, 7.306, 22.217], [0.368, 6.053, 23.802], [0.364, 7.305, 22.217], [9.116, 7.348, 24.175], [3.721, 5.116, 18.634], [2.245, 9.464, 18.589], [5.618, 10.157, 24.224], [1.79, 4.927, 17.702], [5.828, 8.568, 20.415], [9.151, 0.445, 17.303], [9.121, 3.229, 20.509], [2.113, 7.347, 24.177], [10.078, 5.067, 13.554], [2.116, 8.717, 22.703], [7.368, 6.053, 23.801], [3.861, 7.305, 22.218], [8.827, 3.255, 16.894], [0.366, 0.804, 23.799], [0.366, 9.831, 22.411], [0.5, 2.055, 20.149], [0.512, 4.569, 16.0], [1.864, 0.629, 19.811], [7.271, 2.885, 18.688], [0.362, 2.055, 22.215], [4.584, 2.35, 18.492], [2.208, 3.066, 20.593], [8.957, 4.358, 18.729], [7.356, 6.956, 20.021], [9.116, 10.156, 24.225], [3.86, 2.055, 22.216], [5.548, 4.288, 18.852], [0.368, 4.582, 22.412], [2.117, 10.156, 24.226], [4.126, -0.223, 19.126], [5.614, 2.098, 24.17], [1.709, 5.832, 19.754], [3.59, 6.7, 19.991], [2.119, 4.905, 24.226], [3.867, 0.804, 23.8], [9.114, 2.098, 24.171], [3.867, 4.581, 22.412], [5.614, 7.348, 24.173], [9.117, 3.469, 22.699], [7.286, 5.442, 18.589], [7.367, 0.804, 23.798], [3.866, 9.831, 22.412], [0.289, 8.693, 18.504], [9.267, 0.773, 20.078], [5.616, 8.719, 22.701], [3.781, 1.708, 20.126], [7.362, 2.057, 22.214], [5.604, 3.228, 20.629], [9.143, 7.328, 16.6], [9.118, 4.907, 24.225], [9.033, 8.512, 20.572], [7.367, 4.584, 22.409], [2.37, 6.373, 16.386], [10.135, 2.25, 14.807], [3.874, 7.689, 16.193], [6.44, 5.838, 14.82], [8.5, 5.374, 11.968], [0.148, 7.484, 15.379], [2.708, 9.265, 16.55], [8.233, 5.733, 15.898], [9.146, 3.984, 15.034], [10.428, 1.844, 16.694], [3.182, 0.618, 15.786], [3.924, 8.062, 14.157], [5.697, 3.853, 16.752], [5.035, -0.002, 16.374], [7.44, 7.09, 13.511], [10.235, 5.982, 18.092], [8.05, 8.016, 18.29], [5.699, 7.017, 16.254], [1.698, 0.963, 17.138], [5.513, 6.006, 20.215], [8.992, 9.714, 18.854], [7.249, 9.857, 13.272], [2.927, 3.776, 16.533], [3.617, 7.838, 18.376], [6.38, 1.533, 16.784]]}, "run_times": ["melt and quench of 2 cells with the learned potential PET-MAD, 64 runs (168 atoms): 2,030 to 7,468 s each on 4 vCPUs (AMD EPYC, Intel Xeon).", "r²SCAN relaxation, 128 runs (168 atoms): 374 to 7,427 s each on 16 vCPUs (AMD EPYC, Intel Xeon).", "HSE06 single point, 3 runs (168 atoms): 549 to 1,929 s each on 16 vCPUs (AMD EPYC, Intel Xeon)."]}